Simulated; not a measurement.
{"formula": "Ga3AlAs4", "space_group": "P-43m", "property": "point defect", "of": {"defect": "Mg on Ga's site"}, "method": {"name": "r²SCAN supercell at one k-point, searched from several starting structures in PBEsol, corrected for its size, and set against HSE06's band edges, with the energies of the states that are stable or nearly so from a larger supercell of 96 atoms", "program": "VASP 6.6.1, with our DFT code for the band edges and the permittivity, and pydefect 0.10.1 for the correction", "known_error": "Twenty-four acceptors' levels were 0.26 eV from measured ones on average, and mostly too deep; formation energies were 0.5 eV off for Schottky and Frenkel pairs, nearly all in halides, and a like calculation of neutral oxygen vacancies was 0.8 eV off; those tests had no larger supercell, with which 21 acceptors' error fell from 0.22 to 0.16 eV."}, "notes": ["Charges from +1 to −1 were calculated, in a supercell of 48 atoms whose images lie 9.8 Å apart. There, at one mean-value k-point, away from Γ, VASP relaxed seven defect structures with PBEsol, and then, with r²SCAN, the best at each charge that the defect held. A relaxation stops, often at its first step in the second functional, once it is predicted to gain under 4 meV more in the first or 8 meV in the second, and that gain is counted. One that runs out of steps may have up to 50 meV left. The size correction (after Kumagai and Oba) uses a static permittivity of 12.6.", "Only the nearest neighbours are listed, so longer bonds may be left out.", "The remaining notes are on the crystal's structure and ground state.", "The gap in r²SCAN is typically 20 to 30% too narrow, by our tests."], "structure": {"cell": {"a": 5.671}, "sites": [["Ga", "3c", 0, 0.5, 0.5], ["Al", "1a", 0, 0, 0], ["As", "4e", 0.2498, 0.2498, 0.2498]], "relaxed_in": "r²SCAN", "starting_structure": "an ordered model of a disordered alloy, made by putting other elements into a structure from the Materials Project or the Crystallography Open Database and relaxing it with the learned potential PET-OMat"}, "values": {"host_band_gap_eV": 1.66, "stable_charges": [0, -1], "transition_levels": [{"charges": "0/-1", "above_valence_band_eV": 0.04, "below_conduction_band_eV": 1.62, "kind": "shallow acceptor"}], "formation_energy_with_fermi_level_at_valence_band_top_eV": {"0": 1.12, "-1": 1.16}, "formation_energy_with_fermi_level_in_mid_gap_eV": 0.33, "growth_for_these_energies": {"favours_the_defect": "most", "chemical_potentials_from_elements_at_0_K_eV": {"Mg": -1.28, "Ga": -0.85}, "in_equilibrium_with": ["solid AlAs from the Materials Project", "solid Mg₃As₂ from the Materials Project", "solid MgAs₄ from the Materials Project"]}}, "ground_state": {"method": "r²SCAN", "program": "our DFT code", "energy_above_hull_meV_per_atom": 3, "magnetic_order": "none"}, "notes_on_the_results": {"notes": ["Aligned by the mean electrostatic potential, HSE06's valence-band top lies 0.18 eV below r²SCAN's, and its conduction-band bottom 0.20 eV above r²SCAN's, whose gap is 1.28 eV with the supercell's settings. Unless it is said below, a deep level stays put while those edges move, so its depth changes by that edge's shift.", "With r²SCAN, VASP also relaxed the states that are stable or nearly so in a larger supercell, of 96 atoms whose images lie 13.9 Å apart, and corrected them likewise. That changed their energies by +0.01 eV at −1. The results include those changes, while the structures and any other state's energy are the first cell's. Counting from the valence-band top, the first cell alone gave (0/−1) shallow, about 0.043 eV from the valence-band top by a hydrogen-like model.", "The level (0/−1) is shallow: no deeper state of its hole was found by a search that began in PBEsol, and a hydrogen-like model with a calculated band mass of 0.5 free-electron masses binds it by roughly 0.043 eV.", "At a charge of −1, it has 4 As at 2.54 Å, where Ga had 4 As at 2.46 Å.", "These energies put the crystal 3 meV per atom above its competing phases of other formulas, which is within the functional's error, so it is taken as level with them, which narrows the chemical potentials' range or fixes them.", "With the Fermi level less than 0.50 eV below the conduction-band bottom its energy is below zero, so it would form until it had pushed the Fermi level back."]}, "run_times": {"this_property": ["Our DFT code, r²SCAN single point (8 atoms, 54 k-points): 5 s on 4 vCPUs (AMD EPYC).", "Our DFT code, HSE06 single point with band energies (8 atoms, 5×5×5 k-mesh, bands at 1 k-point): 34 s on 16 vCPUs (AMD EPYC).", "Our DFT code, r²SCAN single point with band energies (8 atoms, 5×5×5 k-mesh, bands at 4 k-points): 5 s on 4 vCPUs (AMD EPYC).", "Our DFT code, r²SCAN DFPT Γ-point phonons, permittivity and Born charges with their ground state (8 atoms, 128 k-points, 432-point k-mesh for the density and further k-points of its own for the field's response): 35 s on 16 vCPUs (AMD EPYC).", "pydefect, finite-size charge corrections, 7 runs: 1 to 3 s each on 4 vCPUs (AMD EPYC), summing to 14 s.", "Its runs, timed or not, include those on the perfect crystal, and any on an element, but not those behind its hull of competing phases."]}}